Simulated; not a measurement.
{"formula": "Gd4Si2O7Se3", "space_group": "I4_1/amd", "property": "magnetic ground state among collinear orders", "method": {"name": "r²SCAN", "program": "dft", "known_error": "On compounds whose moments are Gd's in our tests, it told rightly whether a magnet has a net moment or is an antiferromagnet in 74 of 88, and gave a net moment to 14 of the 68 antiferromagnets. Its competing phases and elements may have used any of our builds. Put on one zero, their energies agreed within 0.13 meV per atom in nine of ten, but about one magnetic run in fifty ended in another state."}, "notes": ["The moments are spins alone, and a site's is that within a sphere whose radius is about 0.4 of its atom's shortest bond.", "A label such as Gd1 counts that element's sites, in the structure's order.", "The gap in r²SCAN is typically 20 to 30% too narrow, by our tests."], "caution": "Some of these results are doubtful; see the notes after them.", "structure": {"origin_choice": 2, "cell": {"a": 11.934, "c": 14.125}, "sites": [["Gd", "16g", 0.1723, 0.4223, 0.875], ["Gd", "16h", 0, 0.0105, 0.3333], ["Si", "16h", 0, 0.1255, 0.0934], ["O", "8e", 0, 0.25, 0.1418], ["O", "16h", 0, 0.0209, 0.1695], ["O", "32i", 0.1199, 0.1094, 0.0402], ["Se", "4a", 0, 0.75, 0.125], ["Se", "4b", 0, 0.25, 0.375], ["Se", "16f", 0.3545, 0, 0]], "relaxed_in": "r²SCAN", "starting_structure": "a calculated one from the Materials Project"}, "values": {"magnetic_order": "ferrimagnetic", "kind_of_order_is_decided_in_this_method": false, "net_moment_μB_per_formula_unit": 0.0, "site_moments_μB": {"Gd1": 6.91, "Gd2": -6.88, "Se2": 0.04}, "list_of_orders": [{"order": "the ground state's order (spins opposed in all of the Gd1–Gd2 pairs at 3.74 Å, none of the Gd2–Gd2 pairs at 5.72 Å, none of the Gd1–Gd1 pairs at 5.73 Å, all of the Gd1–Gd2 pairs at 5.74 Å and none of the Gd1–Gd1 pairs at 5.82 Å)", "energy_meV_per_magnetic_atom": -2.8}, {"order": "spins opposed in 1/4 of the Gd1–Gd2 pairs at 3.74 Å, all of the Gd2–Gd2 pairs at 5.72 Å, none of the Gd1–Gd1 pairs at 5.73 Å, 3/4 of the Gd1–Gd2 pairs at 5.74 Å and all of the Gd1–Gd1 pairs at 5.82 Å", "energy_meV_per_magnetic_atom": -2.6}, {"order": "spins opposed in 1/4 of the Gd1–Gd2 pairs at 3.74 Å, all of the Gd2–Gd2 pairs at 5.72 Å, half of the Gd1–Gd1 pairs at 5.73 Å, 3/4 of the Gd1–Gd2 pairs at 5.74 Å and all of the Gd1–Gd1 pairs at 5.82 Å", "energy_meV_per_magnetic_atom": -2.6}, {"order": "parallel spins", "energy_meV_per_magnetic_atom": 0}]}, "ground_state": {"method": "r²SCAN", "program": "dft", "energy_above_hull_meV_per_atom": 0}, "notes_on_the_results": {"notes": ["By their coarse meshes of k-points, the list's energies can be several meV off.", "The magnetic order is undecided, since the lowest states are too close to rank with confidence. One of them has a net moment of 7.0 μB per formula unit, and the values are for another. Its opposed Gd moments are equal, as in an antiferromagnet, and it counts as ferrimagnetic only because no symmetry relates their sites. Spins are opposed in all of the Gd1–Gd2 pairs at 3.74 Å and in none of the Gd1–Gd1 pairs at 3.99 Å. The pairs that Se bridges at over 140° are Gd–Se–Gd at 5.72 to 6.41 Å (141 to 180°), all parallel; and Gd–Se–Gd at 5.74 Å (155°), all opposed.", "This is the lowest state found from 79 collinear starts. The list's distances and energies, per Gd, are from rougher runs with fewer k-points, on the structure relaxed from parallel spins. With the full k-points, and relaxed only where that promised a gain, this state lies 2.8 meV per Gd below parallel spins. Relaxing this order promised next to no gain, so its structure is the one to which the parallel start relaxed. The list leaves out further states, from −2.6 up."]}}